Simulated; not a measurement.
{"formula": "CaSe", "space_group": "Fm-3m", "property": "Seebeck coefficient against doping and temperature", "of": {"carriers": "holes"}, "method": {"name": "Boltzmann equation at a constant relaxation time, on HSE06's bands with spin–orbit coupling, as our own script fitted them to its levels and r²SCAN's", "program": "The DFT code and BoltzTraP2 26.3.1"}, "notes": ["BoltzTraP2 interpolated the bands from 111 k-points that symmetry leaves distinct, and misses further points near the edges by about 1 meV.", "Each mass is that of one parabolic band with as many holes and the same conductivity or Seebeck coefficient.", "While one sign of carrier conducts, the coefficient depends on how the relaxation time changes with energy, and not on its length. The second set of values has scattering in proportion to the density of states, which in doped crystals missed measurements by more, nearly always falling short, and sometimes had the wrong sign.", "Doping only moves the Fermi level in the static crystal's bands, which is crude at 10²¹ per cm³. Phonon drag and polarons are left out, and whether the crystal can be so doped or so heated isn't calculated.", "The remaining notes are on the crystal's structure and ground state.", "The gap in r²SCAN+rVV10 is typically 20 to 30% too narrow, by our tests."], "caution": "Some of these results are doubtful; see the notes after them.", "values": {"net_doping_per_cm3": [1e+18, 1e+19, 1e+20, 1e+21], "seebeck_coefficient_microvolt_per_K": {"300 K": [481, 286, 114, 31], "600 K": [572, 374, 187, 65], "900 K": [629, 432, 240, 98]}, "seebeck_coefficient_with_scattering_by_density_of_states_microvolt_per_K": {"300 K": [428, 236, 78, 7], "600 K": [517, 320, 136, 17], "900 K": [567, 370, 179, 34]}, "conductivity_over_relaxation_time_1e18_per_ohm_m_s": {"300 K": [0.045, 0.44, 4.3, 31], "600 K": [0.041, 0.41, 4.0, 30], "900 K": [0.038, 0.38, 3.7, 29]}, "fermi_level_below_the_valence_band_top_eV": {"300 K": [-0.08, -0.02, 0.08, 0.33], "600 K": [-0.22, -0.09, 0.05, 0.32], "900 K": [-0.38, -0.2, 0.0, 0.3]}, "conductivity_mass_in_electron_masses": {"300 K": [0.63, 0.63, 0.66, 0.92], "600 K": [0.68, 0.68, 0.71, 0.94], "900 K": [0.74, 0.75, 0.77, 0.97]}, "seebeck_mass_in_electron_masses": {"300 K": [0.91, 0.91, 0.91, 1.1], "600 K": [0.92, 0.92, 0.92, 1.1], "900 K": [0.95, 0.96, 0.97, 1.2]}, "highest_power_factor_over_relaxation_time_1e10_W_per_m_K2_s": {"300 K": 5.7, "600 K": 15, "900 K": 28}, "doping_at_that_power_factor_per_cm3": {"300 K": 7e+19, "600 K": 2e+20, "900 K": 1e+21}, "seebeck_coefficient_at_that_power_factor_microvolt_per_K": {"300 K": 139, "600 K": 144, "900 K": 98}, "with_a_coefficient_of_at_least_100_microvolt_per_K": {"highest_power_factor_over_relaxation_time_1e10_W_per_m_K2_s": {"900 K": 28}, "doping_at_that_power_factor_per_cm3": {"900 K": 9e+20}, "seebeck_coefficient_at_that_power_factor_microvolt_per_K": {"900 K": 101}}, "gap_of_these_bands_eV": 2.82}, "structure": {"cell": {"a": 5.908}, "sites": [["Ca", "4a", 0, 0, 0], ["Se", "4b", 0.5, 0.5, 0.5]], "relaxed_in": "r²SCAN+rVV10", "starting_structure": "a measured one from the Crystallography Open Database"}, "ground_state": {"method": "r²SCAN+rVV10", "program": "dft", "energy_above_hull_meV_per_atom": 0, "magnetic_order": "none"}, "notes_on_the_results": {"notes": ["The bands are r²SCAN's, corrected by a fit to HSE06's own levels at 58 k-points. Near the edges the fit misses a point that is left out of it by about 2 meV, on average.", "The bands have a gap of 2.82 eV, against a gap of 2.35 eV in r²SCAN with spin–orbit coupling.", "Within 0.3 eV of their top, the valence bands have maxima at Γ (one valley, shared by 2 bands).", "The highest power factor is sought among the dopings of 10¹⁷ to 10²¹ per cm³ that give the coefficient the carriers' own sign, and leave the Fermi level within 0.5 eV of the gap. At 900 K it is still rising at one of those limits. At 900 K its coefficient is under 100 μV/K in size, so the carriers' own conduction of heat would leave a poor thermoelectric."], "on_the_method": {"known_error": "In our only tests with gaps over 1 eV in r²SCAN, on three oxides and TiCoSb, whose gaps reach 2.2 eV, it fell short of all 14 measured coefficients, typically by a third."}}, "run_times": {"this_property": ["r²SCAN single point, 2 runs (2 atoms): 4 s (6×6×6 k-mesh) and 4 s (9×9×9 k-mesh) on 4 vCPUs (AMD EPYC).", "r²SCAN single point with band energies, 2 runs (2 atoms, 6×6×6 k-mesh): 4 s (bands at 46 k-points) and 4 s (bands at 6 k-points) on 4 vCPUs (AMD EPYC).", "r²SCAN+SOC single point with band energies, 5 runs (2 atoms, 6×6×6 k-mesh): from 5 s (bands at 3 k-points) to 10 s (bands at 71 k-points) on 4 vCPUs (AMD EPYC), summing to 37 s.", "Gaussian-process model of a hybrid's correction to the bands, 3 runs: 1 s each on 4 vCPUs (AMD EPYC), summing to 3 s.", "HSE06+SOC single point with band energies, 2 runs (2 atoms, 5×5×5 k-mesh, light settings): 19 s (bands at 20 k-points) and 23 s (bands at 28 k-points) on 16 vCPUs (AMD EPYC).", "BoltzTraP2, band interpolation and Boltzmann transport (2 atoms, 4 bands, 111 irreducible k-points): 5 s on 4 vCPUs (AMD EPYC).", "BoltzTraP2, band interpolation and search for valleys (2 atoms, 4 bands, 111 irreducible k-points): 3 s on 4 vCPUs (AMD EPYC).", "Together these used 15 vCPU-minutes."]}}